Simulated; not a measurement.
{"formula": "CsIn2ZrCl8", "space_group": "P-1", "property": "electric field gradients and quadrupole couplings", "method": {"name": "r²SCAN+rVV10", "program": "dft", "known_error": "In our tests on 74 crystals, 83 quadrupole couplings of various elements lay typically 10% from the measured ones, and within 25% four times in five, though small ones can be far off."}, "notes": ["The gradients are for atoms at rest. Vzz is the tensor's principal value of largest size. A coupling is the size of eQVzz/h, for the isotope's tabulated quadrupole moment Q (Stone, IAEA, INDC(NDS)-0833, 2021). A site's number counts its element's sites in the structure's order.", "Spin–orbit coupling is left out, which can move the gradients at and beside In. In our tests it moved some heavy elements' by next to nothing, and Bi's in Bi₂Se₃ by over half."], "caution": "Some of these results are doubtful; see the notes after them.", "structure": {"cell": {"a": 6.937, "b": 6.655, "c": 8.093, "alpha": 99.03, "beta": 91.91, "gamma": 93.3}, "sites": [["Cs", "1a", 0, 0, 0], ["In", "2i", 0.2854, 0.509, 0.4989], ["Zr", "1e", 0.5, 0.5, 0], ["Cl", "2i", 0.0137, 0.7517, 0.5906], ["Cl", "2i", 0.2095, 0.6001, 0.1567], ["Cl", "2i", 0.2951, 0.287, 0.773], ["Cl", "2i", 0.5164, 0.2138, 0.1587]], "relaxed_in": "r²SCAN+rVV10", "starting_structure": "a calculated one from the Alexandria database"}, "values": {"sites": {"Cs": {"Vzz_1e21_V_per_m2": -3.83, "asymmetry": 0.89, "isotope": "133Cs", "quadrupole_coupling_size_MHz": 0.318, "highest_NQR_line_MHz": 0.062}, "In": {"Vzz_1e21_V_per_m2": -15.8, "asymmetry": 0.23, "isotope": "115In", "quadrupole_coupling_size_MHz": 294, "highest_NQR_line_MHz": 48.8}, "Zr": {"Vzz_1e21_V_per_m2": -2.8, "asymmetry": 0.06, "isotope": "91Zr", "quadrupole_coupling_size_MHz": 11.9, "highest_NQR_line_MHz": 3.57}, "Cl1": {"Vzz_1e21_V_per_m2": 12.0, "asymmetry": 0.7, "Vzz_axis": "along a", "isotope": "35Cl", "quadrupole_coupling_size_MHz": 23.7, "highest_NQR_line_MHz": 12.8}, "Cl2": {"Vzz_1e21_V_per_m2": -4.86, "asymmetry": 0.86, "Vzz_axis": "at 87° to its shortest bond (to Zr)", "isotope": "35Cl", "quadrupole_coupling_size_MHz": 9.59, "highest_NQR_line_MHz": 5.35}, "Cl3": {"Vzz_1e21_V_per_m2": -5.53, "asymmetry": 0.79, "Vzz_axis": "at 89° to its shortest bond (to Zr)", "isotope": "35Cl", "quadrupole_coupling_size_MHz": 10.9, "highest_NQR_line_MHz": 6.01}, "Cl4": {"Vzz_1e21_V_per_m2": 3.84, "asymmetry": 0.3, "Vzz_axis": "towards a neighbouring Zr", "isotope": "35Cl", "quadrupole_coupling_size_MHz": 7.59, "highest_NQR_line_MHz": 3.85}}}, "ground_state": {"method": "r²SCAN+rVV10", "program": "dft", "energy_above_hull_meV_per_atom": 74, "magnetic_order": "none"}, "notes_on_the_results": {"notes": ["By Löwdin's projections, Cl1's p orbital along the axis of Vzz holds 1.66 electrons, and the two across it 1.86 each on average; Cl2's p orbital along the axis of Vzz holds 1.86 electrons, and the two across it 1.77 each on average; Cl3's p orbital along the axis of Vzz holds 1.87 electrons, and the two across it 1.76 each on average. These counts move charge from anions to cations, so they compare only between sites with like neighbours, and to about 0.03 electron. In our tests such counts followed large changes of a gradient, but not always those of about 10%.", "At Cs, In and Zr, a coarser mesh of k-points may change the gradient by up to a quarter, or by 0.04 × 10²¹ V/m² where it is small.", "Where the asymmetry is near 1, Vzz's sign and axis say little.", "The remaining notes are on the crystal's structure and ground state.", "The crystal's relaxation moved far from the starting structure.", "The ground state's Fermi level lies about 0.4 eV above a gap of about 1.6 eV, with 1 electron between them for every 12 atoms, and about 0.4 eV below a gap of about 0.7 eV, with 1 hole between them for every 12 atoms.", "In our runs, under 1% of the halogen-rich crystals that began from a measured structure were metals without moments. So the real crystal may distort, split its valences or take moments, and have a gap, though HSE06 seldom opened one in such a metal's own structure."]}, "run_times": {"this_property": ["r²SCAN+rVV10 single point with electric field gradients, 2 runs (12 atoms): 23 s (240 k-points) and 86 s (540 k-points) on 16 vCPUs (Intel Xeon).", "r²SCAN+rVV10 single point (12 atoms, 240 k-points): 29 s on 16 vCPUs (Intel Xeon).", "Together these used 37 vCPU-minutes."]}}